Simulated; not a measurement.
{"material": "amorphous As₂₇Si₂₃Se₅₀", "nominal_atomic_percent": {"As": 27.0, "Se": 50.0, "Si": 23.0}, "how_its_cells_were_made": "A learned potential (a NEP) cooled 6 melts of about 99 atoms (starting temperature 1200 K) at 0.7 K/ps, under 0.3 GPa, and another, PET-MAD, annealed them. VASP, in r²SCAN+rVV10 without spin, then relaxed each glass's atoms and volume at 0 K. The melts were cooled under a load, which was chosen to bring six trial glasses near their measured densities. So fast a quench leaves more disorder than a real glass has, and the composition may really crystallise or unmix.", "cell": "Number 4 of 6. One cell's values scatter about the glass's.", "atoms_in_the_cell": {"As": 26, "Se": 49, "Si": 23}, "structure": {"method": "A learned potential's quench, last relaxed in r²SCAN+rVV10 by our DFT code.", "cubic_cell_side_angstrom": 14.325, "positions_angstrom": {"As": [[1.28, 5.75, 14.23], [11.44, 10.85, 13.85], [2.22, 5.61, 11.95], [4.4, 1.55, 11.13], [12.28, 5.38, 12.78], [12.31, 1.98, 10.9], [13.88, 12.21, 4.21], [11.99, 10.58, 4.12], [6.0, 14.26, 10.15], [5.48, 0.41, 7.76], [14.28, 11.05, 1.2], [11.74, 6.24, 9.11], [9.48, 11.51, 12.42], [3.64, 5.49, 0.78], [3.22, 13.83, 8.17], [13.9, 13.34, 1.98], [1.31, 10.7, 3.27], [4.1, 12.64, 10.22], [10.47, 5.58, 11.13], [9.54, 6.26, 0.99], [2.5, 1.4, 9.53], [13.3, 4.09, 4.42], [12.79, 1.85, 13.33], [12.91, 10.96, 11.87], [10.99, 11.68, 10.45], [0.88, 4.92, 5.75]], "Se": [[13.65, 11.41, 7.8], [4.11, 9.4, 12.54], [11.14, 8.5, 13.8], [3.38, 13.93, 12.13], [9.18, 2.98, 13.04], [9.54, 5.33, 4.71], [7.44, 3.55, 2.53], [3.14, 3.31, 8.17], [1.71, 11.48, 13.94], [9.58, 13.91, 12.81], [8.65, 8.73, 10.41], [2.31, 5.46, 3.9], [6.67, 12.68, 7.27], [13.93, 8.19, 6.46], [2.83, 12.6, 3.2], [11.72, 0.79, 4.54], [3.35, 3.08, 1.19], [6.0, 4.33, 5.9], [8.5, 2.61, 9.55], [10.34, 9.67, 7.2], [11.55, 13.6, 1.49], [1.31, 3.34, 11.87], [12.58, 8.39, 3.14], [0.07, 2.73, 2.75], [6.0, 10.58, 4.34], [0.62, 8.07, 14.03], [0.21, 1.31, 6.95], [8.36, 1.68, 5.94], [5.87, 11.73, 0.72], [5.92, 14.02, 3.58], [11.38, 3.35, 7.48], [9.07, 9.47, 2.62], [11.17, 3.17, 1.86], [12.4, 8.32, 10.15], [3.2, 1.93, 4.73], [3.65, 8.88, 1.7], [13.94, 5.28, 9.35], [7.6, 7.74, 6.7], [9.21, 12.52, 4.55], [6.29, 7.0, 3.38], [13.49, 13.22, 12.47], [5.5, 9.67, 9.16], [10.51, 14.04, 7.92], [6.27, 5.96, 9.4], [2.77, 10.46, 6.59], [4.41, 5.21, 12.85], [1.84, 8.78, 9.47], [6.88, 8.1, 14.14], [3.84, 7.04, 6.74]], "Si": [[12.48, 9.96, 6.42], [7.86, 7.69, 1.84], [10.22, 3.22, 10.99], [2.45, 9.37, 14.1], [13.53, 4.0, 11.2], [9.69, 1.85, 7.79], [9.9, 0.01, 5.72], [10.76, 8.2, 1.72], [5.92, 6.23, 7.15], [9.51, 4.55, 2.56], [1.85, 2.81, 6.36], [5.01, 12.02, 2.85], [3.65, 8.92, 8.05], [10.62, 9.55, 9.48], [0.87, 9.72, 7.62], [11.71, 14.13, 13.6], [7.31, 5.11, 4.19], [5.24, 9.59, 0.21], [11.23, 3.49, 13.91], [2.25, 3.29, 3.16], [6.93, 12.57, 5.02], [7.1, 8.04, 8.9], [12.74, 2.32, 5.93]]}}, "density": {"method": "The volume that VASP's r²SCAN+rVV10 gave after the learned potential's quench.", "known_error": "It was about 4% under the measured density in 32 chalcogenide glasses and films.", "g_per_cm3": 3.65}, "thermal_conductivity": {"method": "Calculated by the harmonic theory of Allen and Feldman, in r²SCAN+rVV10 without spin, by our plane-wave PAW DFT code. That relaxed the cell's atoms again at its volume, to 0.003 eV/Å, and found its force constants by perturbation theory, at 300 eV and Γ. They were interpolated to 4×4×4 wavevectors, with the long-ranged forces of the Born charges. A mode's diffusivity sums its couplings to the others by the heat flux, and we gave that sum's delta function a Gaussian's standard deviation of 0.51 meV, which is four spacings of the lower half of the modes. The modes have Bose–Einstein statistics, and the structure is frozen at every temperature. Anharmonicity, the long free paths of sound waves, any electrons' heat and a film's interfaces are left out.", "known_error": "It usually reads low, and it failed its check on changes. For about 35 chalcogenide glasses and films at room temperature, it gave a median of about 0.75 of the measured value, and 0.6 to 1.15 for eight in ten. Most bulk selenides read about 0.7, as did Ge₂Sb₂Te₅, the best-measured film, while one laboratory's films and two Te-rich glasses mostly read high. It followed the changes among bulk Ge–Ga–Se glasses, but among like tellurides it did worse than assuming none. Other temperatures are unchecked, and many such glasses soften or crystallise below 600 K.", "at_300_k_w_per_m_k": 0.133, "along_x_y_and_z_at_300_k_w_per_m_k": [0.152, 0.123, 0.122], "by_temperature_w_per_m_k": {"100 K": 0.111, "150 K": 0.121, "200 K": 0.127, "250 K": 0.13, "300 K": 0.133, "400 K": 0.135, "500 K": 0.137, "600 K": 0.137}}, "dielectric_response": {"method": "Perturbation theory in r²SCAN+rVV10 by our DFT code, on one shifted k-point, with the ions' part from the harmonic modes at Γ. One soft mode can dominate that part in a cell.", "known_error": "These weren't checked against measurements, and defect levels in a quenched cell's gap can inflate them. In 99 chalcogenide cells the electronic constant was a median 6% above that of a method in VASP, and the static one 9%.", "electronic_dielectric_constant": 5.6, "static_dielectric_constant": 6.84, "mean_born_charges_e": {"As": 0.28, "Se": -1.17, "Si": 2.18}}, "run_times": ["r²SCAN+rVV10 relaxation, perturbation theory with a field and Allen–Feldman sums in our DFT code (98 atoms): 1,062 s on 16 vCPUs (AMD EPYC)."]}